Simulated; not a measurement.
{"formula": "HgIn2Te4", "space_group": "I-4", "property": "the gap and the moments in HISS, a hybrid with two range separations", "method": {"name": "a middle-range hybrid, starting from the crystal as relaxed in r²SCAN+rVV10", "program": "dft", "run_in": "HISS", "in_general": "HISS has exact exchange only at middle range (Lucero et al., 2012). Spin–orbit coupling and zero-point motion are left out. Allowing for those, in our tests it usually beat HSE06 in main-group semiconductors above 1.5 eV (tetrahedral ones mostly within 0.3), copper and silver halides, and wide-gap ionic crystals, though there it stays too narrow. Narrower gaps were too wide, and transition-metal oxides' by up to 3 eV. The DFT code gives the levels and the moments, and our own scripts find the band edges among them.", "caveats": ["Spin–orbit coupling, which is left out, may narrow this gap. In our tests on 257 tellurides, pooled over methods from PBE and r²SCAN to hybrids and G₀W₀, it took 0.2 eV off the gap in the median, and up to 0.6.", "The authors of HISS fitted its three parameters partly to the band gaps of a small set of solids, and this crystal may have been among them.", "Two orderings of Hg and In have been reported. This is the one in I-4, and the one in I-42m is calculated apart."]}, "notes": ["The DFT code calculated the crystal as relaxed in r²SCAN+rVV10, with no atom moved, in HISS, which has exact exchange only at middle range, on PBE: at most 36%, where two electrons are 0.8 Å apart, and none where they meet or are far apart."], "values": {"band_gap_by_HISS_in_eV": 1.57, "excess_of_the_least_direct_gap_over_the_band_gap_by_HISS_in_eV": 0}, "structure": {"cell": {"a": 6.284, "c": 12.457}, "sites": [["Hg", "2a", 0, 0, 0], ["In", "2b", 0, 0, 0.5], ["In", "2c", 0, 0.5, 0.25], ["Te", "8g", 0.2221, 0.2732, 0.6383]], "relaxed_in": "r²SCAN+rVV10", "starting_structure": "a measured one from the Crystallography Open Database"}, "notes_on_the_results": {"notes": ["Band gap (HISS): 1.57 eV, direct, at Γ. Spin–orbit coupling, which is left out, may narrow this gap. In our tests on 257 tellurides, pooled over methods from PBE and r²SCAN to hybrids and G₀W₀, it took 0.2 eV off the gap in the median, and up to 0.6. r²SCAN+rVV10's own gap is 0.96 eV, and direct."]}, "run_times": {"this_calculation": ["HISS single point with band energies (7 atoms, 75 k-points, bands at 2 k-points): 67 s on 16 vCPUs (AMD EPYC)."]}}